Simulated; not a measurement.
{"formula": "Hg2Mo2O7", "space_group": "P-1", "property": "relaxed structure and formation energy", "method": {"name": "r²SCAN", "program": "dft", "known_error": "On oxides and halides in our tests, it missed measured formation enthalpies by 0.07 eV per atom and volumes by 1% on average. Its competing phases and elements may have used any of our builds. Put on one zero, their energies agreed within 0.13 meV per atom in nine of ten, but about one magnetic run in fifty ended in another state."}, "notes": ["A learned potential took the relaxation's first steps, and DFT finished it. No distortion of lower symmetry was looked for, except any that an order of spins or orbitals brings, so the crystal may be unstable against one.", "The values with spin–orbit coupling rest on a further run, with no atom moved. All the others leave it out.", "The hull is built from a list of measured and predicted phases of these elements, in the same method. Most of those were relaxed by a learned potential and then loosely by DFT, which in a few left the potential's cell as it was.", "In our tests the cohesive energies of 22 transition metals missed by 0.4 eV per atom on average, and a compound carries its elements' errors in proportion.", "A label such as Hg1 counts that element's sites, in the structure's order.", "The formation energy is relative to solid Hg, bcc Mo and O₂ molecules.", "The gap in r²SCAN is typically 20 to 30% too narrow, by our tests."], "structure": {"cell": {"a": 7.075, "b": 7.173, "c": 8.173, "alpha": 64.68, "beta": 66.87, "gamma": 67.11}, "sites": [["Hg", "2i", 0.1259, 0.3249, 0.3792], ["Hg", "2i", 0.3172, 0.173, 0.6335], ["Mo", "2i", 0.2004, 0.6219, 0.8787], ["Mo", "2i", 0.3098, 0.8728, 0.1367], ["O", "2i", 0.0344, 0.5, 0.8364], ["O", "2i", 0.0963, 0.0955, 0.1646], ["O", "2i", 0.2031, 0.7855, 0.0094], ["O", "2i", 0.2685, 0.6836, 0.3548], ["O", "2i", 0.3234, 0.7524, 0.6536], ["O", "2i", 0.3991, 0.3923, 0.9458], ["O", "2i", 0.4692, 0.0455, 0.8487]], "relaxed_in": "r²SCAN", "before_relaxation": {"source": "a calculated one from the Materials Project", "space_group": "P-1", "cell": {"a": 7.098, "b": 7.161, "c": 8.171, "alpha": 64.72, "beta": 66.4, "gamma": 66.88}, "sites": [["Hg", "2i", 0.1271, 0.3241, 0.3782], ["Hg", "2i", 0.3188, 0.1744, 0.6323], ["Mo", "2i", 0.2002, 0.6215, 0.8784], ["Mo", "2i", 0.309, 0.8736, 0.1359], ["O", "2i", 0.0362, 0.4966, 0.8369], ["O", "2i", 0.0955, 0.0975, 0.1634], ["O", "2i", 0.2046, 0.7866, 0.0073], ["O", "2i", 0.2644, 0.6858, 0.3543], ["O", "2i", 0.3233, 0.7496, 0.6522], ["O", "2i", 0.3991, 0.3924, 0.9449], ["O", "2i", 0.4721, 0.0444, 0.8479]]}}, "values": {"formation_energy_eV_per_atom": -1.637, "energy_above_hull_meV_per_atom": 0, "cohesive_energy_eV_per_atom": 4.55, "band_gap_eV": 2.42, "gap_is_direct": false, "least_direct_gap_eV": 2.45, "density_g_per_cm3": 7.05, "volume_Å3_per_atom": 15.11, "magnetic_order": "none", "formation_energy_with_spin_orbit_eV_per_atom": -1.634, "band_gap_with_spin_orbit_eV": 2.43, "least_direct_gap_with_spin_orbit_eV": 2.46, "dimensions_of_bonding": 3, "is_polar": false, "nearest_neighbours_Å": {"Mo–O": 1.71, "Hg–O": 2.11}, "neighbours": {"Hg1 and Hg2": "2 O (1 at 2.11 to 2.13 and 1 at 2.75 to 2.79 Å) and 1 Hg at 2.54 Å [more O from 2.93 Å]", "Mo1 and Mo2": "6 O (4 at 1.71 to 1.93 and 2 at 2.20 to 2.30 Å) [MoO₆ octahedron, uneven bonds, angles 72 to 104°]", "O1 and O7": "2 Mo (1 at 1.91 to 1.93 and 1 at 2.20 to 2.30 Å) and 1 Hg at 2.11 to 2.13 Å", "O2 and O6": "2 Mo (1 at 1.74 to 1.75 and 1 at 2.30 Å) (148 to 161° apart)", "O3": "2 Mo at 1.89 and 1.90 Å (158° apart)", "O4 and O5": "1 Mo at 1.71 Å and 1 Hg at 2.75 to 2.79 Å (Mo–O–Hg 125 to 152°)"}, "shortest_distances_of_other_pairs_Å": {"Mo–Mo": 3.34, "Hg–Mo": 3.52}, "lowest_mixture_of_other_formulas": [{"formula": "Hg2MoO4", "space_group": "C2/c", "share_of_atoms": 0.636, "formation_energy_eV_per_atom": -1.379, "structure_is_from": "the Materials Project"}, {"formula": "MoO3", "space_group": "P2_1/c", "share_of_atoms": 0.364, "formation_energy_eV_per_atom": -2.069, "structure_is_from": "the Materials Project"}], "energy_above_that_mixture_meV_per_atom": -7}, "notes_on_the_results": {"notes": ["Through its 6 O, each Mo shares an edge with 1 Mo, and corners with 3 Mo (Mo–O–Mo 148 to 161°). That count leaves out Hg.", "The MoO₃ in the mixture lies 28 meV per atom below a measured form, which is in space group Pnma (COD 9014987).", "Another structure of this formula, one from the Materials Project in space group C2/c, lies 1 meV per atom above the crystal, which counts as a tie, and has nearly the same volume.", "The relaxed crystal is itself among the listed phases, one from the Materials Project, and the Materials Project or the COD lists a sample in its space group.", "No moments survive from a start with parallel spins.", "The band gap is indirect, from a point near k = (0.25, 0.25, −0.18) to the zone-boundary point k = (0.5, 0.5, 0). At their nearest, the two edges' k-points lie 0.27 Å⁻¹ apart. The least direct gap lies at the zone-boundary point k = (0.5, 0.5, 0). Here k is in the reciprocal axes of the conventional cell."]}, "run_times": {"relaxation_and_ground_state": ["The learned potential PET-MAD, first guess at the structure, which DFT may not use (22 atoms): 21 s on 4 vCPUs (AMD EPYC).", "r²SCAN single point, 2 runs (22 atoms): 12 s (36 k-points, spin-polarised) and 20 s (144 k-points) on 16 vCPUs (AMD EPYC).", "r²SCAN single point (22 atoms, 3×3×3 k-mesh): 14 s on 4 vCPUs (AMD EPYC).", "r²SCAN relaxation (22 atoms, 36 k-points, 9 steps): 20 s on 16 vCPUs (AMD EPYC).", "r²SCAN single point with band energies, 3 runs (22 atoms, 36 k-points): from 7 s (bands at 22 k-points) to 23 s (bands at 126 k-points) on 16 vCPUs (AMD EPYC), summing to 40 s.", "r²SCAN+SOC single point with band energies (22 atoms, 3×3×3 k-mesh, bands at 14 k-points): 26 s on 16 vCPUs (AMD EPYC).", "Together these used 34 vCPU-minutes."]}}